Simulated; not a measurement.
{"formula": "BaFe2F8", "space_group": "C2", "property": "magnetic ordering temperature, exchange couplings and magnons", "method": {"name": "r²SCAN+U (U = 2.5 eV on Fe) fit to collinear orders' energies, with a classical Monte Carlo", "program": "The DFT code and UppASD 6.0.2", "known_error": "On oxides and fluorides with a U it was mostly too low, and came within a quarter of the measured ordering temperature for 7 of 9 in our first test but only 1 of 11 in a second, where it gave 0.1 to 2 times the measured one, and it was far too high for a ferromagnetic iodide."}, "notes": ["These values belong to the calculated collinear order, which may well not be the real one, and another order would have others.", "The couplings are from the energies of collinear orders, with the relaxed crystal held. 16 runs were made, in cells of up to 22 atoms. The k-meshes have 30 to 60 points.", "The magnons are from linear spin-wave theory without anisotropy.", "The Curie–Weiss temperature is much rougher than an ordering temperature, and can have the wrong sign where couplings compete.", "A coupling's neighbours are the number of such pairs that an atom of its first site has, on average.", "With the same couplings, quantum spins S would have mean-field and Curie–Weiss temperatures (S + 1)/S times as large as these classical ones.", "With a U the couplings and magnons may still be too strong. Classical spins order too low, which can hide that in the temperature.", "The remaining notes are on the crystal's structure and ground state.", "In our tests on five chlorides and bromides, the gap in r²SCAN with a U was up to 1.5 eV too narrow. We have tested no fluoride, whose gap may be several eV too narrow.", "r²SCAN+U can choose the wrong magnetic order, or give one to a crystal that really has none."], "caution": "Some of these results are doubtful; see the notes after them.", "structure": {"cell": {"a": 13.879, "b": 4.686, "c": 4.757, "beta": 98.74}, "sites": [["Ba", "2a", 0, 0, 0], ["Fe", "4c", 0.1948, 0.6517, 0.7176], ["F", "4c", 0.0909, 0.4765, 0.8725], ["F", "4c", 0.099, 0.8903, 0.5159], ["F", "4c", 0.2017, 0.3788, 0.4191], ["F", "4c", 0.2039, 0.933, 0.0372]], "relaxed_in": "r²SCAN+U (U = 2.5 eV on Fe)", "starting_structure": "a guess, made by putting other elements into another crystal's structure, and relaxing or resizing it with learned potentials"}, "values": {"neel_temperature_K": 119, "mean_field_temperature_K": 240, "curie_weiss_temperature_K": -251, "model_keeps_the_order": true, "magnon_bandwidth_meV": 25, "fastest_magnon_speed_km_per_s": 8.8, "slowest_magnon_speed_km_per_s": 2.1, "mean_spins_with_what_they_induce_μB": {"Fe": 5.0}, "chief_couplings": [{"pair": "Fe–Fe", "distance_Å": 3.62, "neighbours": 2, "spins": "opposed", "J_meV": -17.6}, {"pair": "Fe–Fe", "distance_Å": 3.72, "neighbours": 2, "spins": "opposed", "J_meV": -13.9}, {"pair": "Fe–Fe", "distance_Å": 4.69, "neighbours": 2, "spins": "parallel", "J_meV": -0.12}, {"pair": "Fe–Fe", "distance_Å": 4.76, "neighbours": 2, "spins": "parallel", "J_meV": -0.09}, {"pair": "Fe–Fe", "distance_Å": 5.49, "neighbours": 1, "spins": "opposed", "J_meV": -0.18}, {"pair": "Fe–Fe", "distance_Å": 6.39, "neighbours": 1, "spins": "opposed", "J_meV": -0.21}, {"pair": "Fe–Fe", "distance_Å": 6.68, "neighbours": 2, "spins": "parallel", "J_meV": -0.46}]}, "ground_state": {"method": "r²SCAN+U", "program": "dft", "energy_above_hull_meV_per_atom": 4, "magnetic_order": "antiferromagnetic"}, "notes_on_the_results": {"notes": ["They are fitted to E = −Σ J e·e over pairs of unit vectors, so a positive J favours parallel spins. There are 7 couplings, out to 6.7 Å, which take in those of longer bonds. The fit misses the energies by 0.01 meV per spin, where those energies span 63 meV per spin.", "All of one atom's couplings add up to: Fe +62.1 meV. In such a sum each counts as positive where it favours this order. In the model, parallel spins lie 63 meV per spin above this order, with the structure held.", "In the model this order is stable against every small turn, so no spiral, canting or other order lies lower.", "In one direction its order has next to no stiffness, since its layers or chains are hardly coupled or since couplings cancel, and a lone layer or chain of such spins never quite orders. So the Monte Carlo's figure is only an estimate: the temperature at which the order spreads across the finite sample that was simulated, or across one of its layers. Whether and where the real crystal orders would depend on its anisotropy and on quantum fluctuations, which are left out."]}, "run_times": {"this_property": ["r²SCAN+U single point, 8 runs (spin-polarised): from 19 s (11 atoms, 60 k-points) to 31 s (22 atoms, 30 k-points) on 4 vCPUs (AMD EPYC), summing to 3.5 min.", "r²SCAN+U single point, 8 runs (22 atoms, spin-polarised): from 11 s to 18 s (both of those: 40 k-points) on 16 vCPUs (AMD EPYC), summing to 2.0 min.", "UppASD, classical Heisenberg Monte Carlo temperature scan with the model's ground state and spin waves (2 spins and 12 couplings per cell, supercells of some thousands of spins): 22 s on 16 vCPUs (Intel Xeon).", "Together these used 52 vCPU-minutes."]}}